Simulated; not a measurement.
{"formula": "Ca2Co7P4", "space_group": "Pmn2_1", "property": "orbital make-up of the electronic states", "method": {"name": "r²SCAN, with Löwdin's projections of the states", "program": "our DFT code", "known_error": "In our tests on 61 crystals, our DFT code and VASP agreed within 0.05 eV on a centre and 1 point on a share nine times in ten, but another choice of orbitals often changes a share by 10 to 60% of itself, and typically moves a centre by 0.1 eV, or by 0.3 for an early metal's d and 0.7 for a metal's p."}, "notes": ["Our DFT code projects the states on free atoms' orbitals, made orthogonal by Löwdin's method, and our own script averages over energy, so counts and shares are approximate.", "A shell's centre is the mean energy of the middle 80% of its filled states, over all its element's atoms, and its marks are the means around their 10% and 90% points. Its count includes its share of the bonds, so a formally empty shell has one too.", "Energies are from the Fermi level, and states are counted down to −12 eV, or −17 for P 3p. A shell may have gaps between its marks, so its centre is a mean and needn't be a level. Weight in a distant band can pull a mark far out, and the centre too.", "Densities of states are of both spins, and are converged to about 5%, except beside narrow peaks and in dips. Those at the Fermi level are averaged over about 0.1 eV, so beside a steep edge they take in its tail.", "The rest of the states lies in shells that aren't named, such as most elements' outer s, or in no orbital, as between the atoms. Most metals' empty p shells aren't projected on, so their neighbours' counts and shares take in part of that weight.", "The empty d shell of Ca is projected on for the shares, and not for the counts.", "The d shell of Ca is wide enough to take in part of the neighbours' states, so its weight at the Fermi level can be too high.", "The remaining notes are on the crystal's structure and ground state.", "r²SCAN puts the magnetic metals Cr, Fe and Co too low in energy beside many of their compounds, so one that has been made can seem unstable, most of all where that element is among its competing phases.", "r²SCAN can give a metal moments that are too large, or that the real one lacks, and can choose the wrong order."], "values": {"filled_shells": {"Co 3d": {"electrons_per_atom": 8.0, "centre_eV": -2.04, "lower_mark_eV": -4.5, "upper_mark_eV": -0.6}, "P 3p": {"electrons_per_atom": 4.0, "centre_eV": -4.89, "lower_mark_eV": -6.8, "upper_mark_eV": -2.0}}, "states_at_the_fermi_level_per_eV_per_atom": 0.51, "mean_states_per_eV_per_atom_in_ranges_from_the_fermi_level": {"−1.5 to 0 eV": 1.22, "−0.3 to 0 eV": 0.58, "0 to 0.3 eV": 0.47, "0 to 1.5 eV": 0.57}, "shares_at_the_fermi_level_percent": {"Co 3d": 74, "P 3p": 11, "Ca 3d": 6, "the rest": 9}, "states_at_the_fermi_level_per_eV_per_atom_of_its_element": {"Ca 3d": 0.21, "Co 3d": 0.7, "P 3p": 0.18}}, "structure": {"cell": {"a": 3.625, "b": 9.142, "c": 10.211}, "sites": [["Ca", "2a", 0, 0.0588, 0], ["Ca", "2a", 0, 0.4338, 0.2133], ["Co", "2a", 0, 0.0665, 0.6953], ["Co", "2a", 0, 0.0979, 0.2964], ["Co", "2a", 0, 0.3169, 0.783], ["Co", "2a", 0, 0.4134, 0.52], ["Co", "2a", 0, 0.6849, 0.4674], ["Co", "2a", 0, 0.7327, 0.8889], ["Co", "2a", 0, 0.7486, 0.1219], ["P", "2a", 0, 0.1822, 0.5009], ["P", "2a", 0, 0.4853, 0.9369], ["P", "2a", 0, 0.8211, 0.6869], ["P", "2a", 0, 0.8527, 0.3062]], "relaxed_in": "r²SCAN", "starting_structure": "a guess, made by putting other elements into another crystal's structure, and relaxing or resizing it with learned potentials"}, "ground_state": {"method": "r²SCAN", "program": "our DFT code", "energy_above_hull_meV_per_atom": 45, "magnetic_order": "antiferromagnetic"}, "notes_on_the_results": {"notes": ["Within 1.5 eV of the Fermi level the density of states, per eV and atom and averaged over about 0.1 eV, is highest (1.62) at −1.20 eV. Within 1.5 eV of the Fermi level it is lowest (0.39) at +0.35 eV."]}, "run_times": {"this_property": ["Our DFT code, r²SCAN single point with density of states, 2 runs (52 atoms, 120 k-points, 504-point k-mesh for the density of states, spin-polarised): 29 to 70 min each on 16 vCPUs.", "Of these, the runs added for the analysis of the shells (methods run: r²SCAN) used 19 vCPU-hours.", "Of these, the runs added for the analysis of the Fermi level (methods run: r²SCAN) used 7.7 vCPU-hours.", "A calculation may also rest on runs that weren't added for it."]}}